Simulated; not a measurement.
{"material": "amorphous C₇₄H₂₆ at 2.630 g/cm³", "nominal_atomic_percent": {"C": 74.0, "H": 26.0}, "how_its_cells_were_made": "Learned potentials (NEPs) cooled 6 melts of about 123 atoms (starting temperature 4000 K) at 8.8 to 140 K/ps, at the stated density. Of several coolings of each, the amorphous one of lowest energy was annealed by the learned potential PET-MAD. The amorphous ones were 6 from NEP89. VASP, in r²SCAN+rVV10 without spin, then relaxed each glass's atoms at 0 K. Springs hindered gas molecules from forming while it was hot. The density is an input. So fast a quench leaves far more dangling bonds than a real film has, and the composition may really crystallise or unmix.", "cell": "Number 6 of 6. One cell's values scatter about the glass's.", "atoms_in_the_cell": {"C": 91, "H": 32}, "structure": {"method": "A learned potential's quench, last relaxed in r²SCAN+rVV10 by our DFT code.", "cubic_cell_side_angstrom": 8.923, "positions_angstrom": {"C": [[6.55, 0.76, 1.43], [7.08, 3.0, 1.34], [2.64, 2.48, 1.35], [8.25, 5.74, 7.05], [8.86, 6.23, 4.66], [4.09, 2.23, 1.22], [7.36, 7.43, 8.67], [5.28, 8.46, 4.87], [6.09, 0.06, 7.37], [3.03, 5.41, 2.33], [1.14, 0.62, 5.71], [8.68, 5.33, 5.81], [4.37, 1.58, 4.89], [0.77, 6.16, 0.47], [5.37, 6.99, 5.31], [8.75, 2.94, 3.16], [0.06, 1.26, 1.51], [1.22, 8.36, 4.78], [2.44, 7.54, 5.02], [7.33, 6.94, 2.08], [6.28, 1.98, 2.17], [4.49, 4.86, 2.41], [1.11, 8.55, 3.3], [5.31, 5.91, 3.16], [2.96, 2.94, 6.64], [4.39, 6.32, 4.29], [6.49, 0.46, 5.07], [4.63, 3.41, 0.39], [4.51, 8.58, 3.52], [3.5, 2.72, 5.26], [2.82, 6.93, 2.49], [8.55, 2.77, 1.69], [7.0, 8.91, 6.37], [6.01, 2.83, 6.19], [0.32, 1.82, 3.79], [7.81, 0.33, 1.32], [8.26, 8.12, 6.46], [4.17, 0.83, 0.49], [1.31, 7.25, 2.58], [8.57, 4.02, 3.96], [4.87, 7.13, 7.94], [1.64, 8.29, 7.76], [0.15, 2.83, 6.02], [1.57, 5.88, 8.28], [4.8, 0.61, 7.05], [5.87, 1.86, 5.08], [4.28, 3.89, 4.7], [1.96, 2.25, 0.0], [2.91, 2.05, 7.73], [1.91, 6.92, 7.41], [5.86, 6.96, 2.32], [3.02, 8.73, 0.85], [0.3, 3.81, 0.84], [3.98, 1.14, 7.97], [6.75, 4.48, 1.31], [0.05, 1.19, 7.94], [8.76, 7.67, 5.05], [3.43, 7.4, 3.86], [8.51, 5.35, 3.41], [4.13, 1.15, 3.47], [2.48, 4.26, 6.79], [0.93, 1.08, 0.25], [0.45, 1.77, 5.17], [7.96, 7.02, 7.43], [2.26, 5.03, 3.57], [1.58, 8.62, 0.33], [3.54, 7.77, 1.59], [4.33, 0.36, 5.71], [5.18, 6.47, 6.69], [7.82, 5.48, 2.04], [5.22, 4.6, 1.15], [4.95, 8.03, 2.02], [5.44, 8.91, 0.87], [8.75, 4.01, 5.35], [5.35, 5.03, 6.84], [5.52, 4.14, 5.65], [8.06, 7.81, 1.03], [1.73, 4.55, 7.92], [0.05, 5.14, 1.09], [0.98, 5.97, 3.54], [0.51, 0.1, 6.99], [6.01, 8.08, 8.56], [4.79, 3.61, 3.26], [0.62, 0.8, 2.85], [2.4, 6.63, 6.14], [2.81, 5.32, 5.94], [4.79, 2.2, 2.54], [0.05, 2.65, 7.49], [0.69, 7.48, 1.1], [1.06, 3.42, 8.57], [3.45, 5.14, 4.66]], "H": [[5.43, 2.56, 7.05], [6.15, 5.39, 3.6], [3.06, 1.2, 3.3], [2.44, 3.48, 1.7], [2.13, 0.98, 5.95], [6.31, 2.4, 4.28], [4.55, 4.66, 7.46], [7.03, 2.94, 6.5], [2.58, 2.62, 4.66], [7.71, 7.38, 3.01], [4.02, 7.78, 7.82], [7.03, 4.77, 0.3], [5.09, 5.46, 0.52], [1.93, 3.99, 3.59], [4.51, 6.41, 8.65], [2.57, 5.12, 1.39], [3.79, 3.83, 8.78], [3.35, 8.73, 5.73], [6.85, 1.88, 3.07], [8.11, 8.17, 4.35], [6.36, 6.62, 5.03], [2.5, 8.85, 7.43], [8.02, 3.08, 7.78], [8.05, 4.96, 7.76], [6.98, 2.67, 0.31], [6.23, 4.87, 7.48], [5.34, 3.08, 8.57], [6.32, 4.55, 5.04], [5.86, 3.74, 3.37], [7.94, 0.96, 8.2], [7.2, 0.43, 4.26], [2.2, 1.81, 2.07]]}}, "density": {"method": "It's an input.", "g_per_cm3": 2.63}, "pressure": {"method": "The static pressure at that density, in r²SCAN+rVV10 by our DFT code.", "known_error": "It was within 1.5 GPa of VASP's in 19 films. It depends on the quench, and isn't a prediction of a deposited film's stress.", "caution": "Some of these results are doubtful; see the notes after them.", "gpa": 14.3, "notes_on_the_results": {"caution": ["At this density the quenched network is strongly compressed, so the values below aren't those of a film that is free of stress."]}}, "thermal_conductivity": {"method": "Calculated by the harmonic theory of Allen and Feldman, in r²SCAN+rVV10 without spin, by our plane-wave PAW DFT code. That relaxed the cell's atoms again at its volume, to 0.003 eV/Å, and found its force constants by perturbation theory, at 500 eV and the k-point (¼, ¼, ¼). They were interpolated to 4×4×4 wavevectors. The long-ranged forces of the Born charges are left out in this cell, where the filled and empty levels at that k-point, which may be a defect's, lie within 0.5 eV, and the levels there are smeared by 0.05 eV. A mode's diffusivity sums its couplings to the others by the heat flux, and we gave that sum's delta function a Gaussian's standard deviation of 2.9 meV, which is four spacings of the lower half of the modes. The modes have Bose–Einstein statistics, and the structure is frozen at every temperature. Anharmonicity, the long free paths of sound waves, any electrons' heat and a film's interfaces are left out.", "known_error": "It failed its check, and can read far too low. For 17 films of silicon nitride, silicon and carbon at room temperature, it gave a median 0.7 of the measured value, and 0.4 to 1.0 for eight in ten. It told them apart no better than one constant does. Hydrogenated silicon came out at a third of the measured value, and a bulk diamond-like carbon at under a tenth. Three carbon films read 0.8 to 1.5 at room temperature, and 0.4 to 0.9 at 100 K.", "cautions": ["Some of these results are doubtful; see the notes after them."], "at_300_k_w_per_m_k": 1.88, "along_x_y_and_z_at_300_k_w_per_m_k": [1.41, 2.41, 1.83], "by_temperature_w_per_m_k": {"100 K": 0.431, "150 K": 0.817, "200 K": 1.21, "250 K": 1.57, "300 K": 1.88, "400 K": 2.37, "500 K": 2.7, "600 K": 2.92}, "notes_on_the_results": {"cautions": ["In this cell, halving or doubling the Gaussian changes the value at 100 K by 32%."]}}, "run_times": ["r²SCAN+rVV10 relaxation, perturbation theory and Allen–Feldman sums in our DFT code (123 atoms): 375 s on 16 vCPUs (AMD EPYC)."]}